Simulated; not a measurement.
{"material": "Ta3AlC2", "structure_type": "312 MAX phase", "space_group": "P6_3/mmc (194)", "method": "Plane-wave PAW DFT, on a perfect, fully ordered crystal. r²SCAN, PBEsol and RPBE each relaxed it at 0 K within its space group, and searched its primitive cell for a lower electronic or magnetic state. Each keeps its own lattice. The main method is r²SCAN, whose lattice and moments any further method takes, with no such search. Spin–orbit coupling is left out unless it's named. The linearised Boltzmann equation was solved with harmonic phonons and their couplings from density-functional perturbation theory. It leaves out thermal expansion, anharmonicity, defects, and scattering by other electrons or by spins. A mean resistivity is that of the mean conductivity. A mean free path is the Fermi surface's ρλ over the resistivity, unless it's weighted by the current.", "lab_check": "This method missed its lab check. At room temperature the main method differed from the measured phonon-limited resistivities of 10 compounds by a factor of 1.6 on average (7 too low). Studies of one compound can differ by 70%. It differed from 16 less certain values, most of which include defects' resistance, by a factor of 1.9 on average (15 too low).", "conventional_cell_by_method": {"r²SCAN": {"a_A": 3.0876, "c_A": 19.1877}, "PBEsol": {"a_A": 3.0752, "c_A": 19.0997}, "RPBE": {"a_A": 3.1156, "c_A": 19.3499}}, "primitive_cell_in_r²SCAN": {"vectors_A": [[3.0876, 0.0, 0.0], [-1.5438, 2.6739, 0.0], [0.0, 0.0, 19.1877]], "fractional_sites": [["Ta", 0.3333, 0.6667, 0.1342], ["Ta", 0.6667, 0.3333, 0.6342], ["Ta", 0.3333, 0.6667, 0.3658], ["Ta", 0.6667, 0.3333, 0.8658], ["Ta", 0.0, 0.0, 0.5], ["Ta", 0.0, 0.0, 0.0], ["Al", 0.0, 0.0, 0.25], ["Al", 0.0, 0.0, 0.75], ["C", 0.6667, 0.3333, 0.4318], ["C", 0.6667, 0.3333, 0.0682], ["C", 0.3333, 0.6667, 0.5682], ["C", 0.3333, 0.6667, 0.9318]]}, "by_method": {"r²SCAN": {"resistivity_uohm_cm": {"295 K": {"along a": 23.9, "along c": 34.6, "mean": 26.7}, "373 K": {"along a": 31.9, "along c": 46.3, "mean": 35.6}, "673 K": {"along a": 63.6, "along c": 92.0, "mean": 70.9}}, "at_295_K": {"mean_free_path_nm": {"along a": 30.2, "along c": 27.3}, "current_weighted_mean_free_path_nm": {"along a": 31.8, "along c": 29.0}}, "on_the_0_K_Fermi_surface": {"electron_phonon_coupling": 0.079, "transport_coupling": {"along a": 0.0771, "along c": 0.0797}, "log_mean_phonon_meV": 22.4, "squared_plasma_energy_eV2": {"along a": 3.28, "along c": 2.32}}}, "PBEsol": {"resistivity_uohm_cm": {"295 K": {"along a": 21.6, "along c": 31.8, "mean": 24.2}, "373 K": {"along a": 29.0, "along c": 43.0, "mean": 32.6}, "673 K": {"along a": 59.9, "along c": 90.2, "mean": 67.5}}, "at_295_K": {"mean_free_path_nm": {"along a": 29.6, "along c": 26.3}, "current_weighted_mean_free_path_nm": {"along a": 31.6, "along c": 28.1}}, "on_the_0_K_Fermi_surface": {"electron_phonon_coupling": 0.0797, "transport_coupling": {"along a": 0.0773, "along c": 0.0793}, "log_mean_phonon_meV": 23.5, "squared_plasma_energy_eV2": {"along a": 3.65, "along c": 2.51}}}, "RPBE": {"resistivity_uohm_cm": {"295 K": {"along a": 24.6, "along c": 37.0, "mean": 27.7}, "373 K": {"along a": 32.8, "along c": 49.4, "mean": 37.0}, "673 K": {"along a": 66.5, "along c": 101.0, "mean": 75.1}}, "at_295_K": {"mean_free_path_nm": {"along a": 27.6, "along c": 24.4}, "current_weighted_mean_free_path_nm": {"along a": 29.3, "along c": 26.2}}, "on_the_0_K_Fermi_surface": {"electron_phonon_coupling": 0.0808, "transport_coupling": {"along a": 0.0784, "along c": 0.0808}, "log_mean_phonon_meV": 22.1, "squared_plasma_energy_eV2": {"along a": 3.27, "along c": 2.22}}}}, "no_result_at_295_K": {"r²SCAN with spin–orbit coupling": "It wasn't finished, as at 295 K it ran out of memory on a GPU, and it would probably have taken over half a day on CPUs."}, "no_result_at_373_K": {"r²SCAN with spin–orbit coupling": "It wasn't finished, as at 295 K it ran out of memory on a GPU, and it would probably have taken over half a day on CPUs."}, "no_result_at_673_K": {"r²SCAN with spin–orbit coupling": "It wasn't finished, as at 295 K it ran out of memory on a GPU, and it would probably have taken over half a day on CPUs."}, "mean_resistivity_at_295_K": {"range_across_methods_as_percent_of_their_mean": 13.0, "over_copper's_in_the_same_functional": {"r²SCAN": 16.1, "PBEsol": 14.9, "RPBE": 14.9}}, "convergence_in_r²SCAN_at_295_K": {"meshes": {"electrons": [20, 20, 3], "phonons": [5, 5, 1], "scattering": [20, 20, 8]}, "compared_with": "only a scattering mesh of half the divisions", "largest_change_of_the_resistivity_along_an_axis_percent": -0.4}, "run_times": ["r²SCAN relaxation of the crystal, with a search for lower electronic states, in the DFT code (12 atoms): 68 s on 32 vCPUs (AMD EPYC).", "PBEsol relaxation of the crystal, with a search for lower electronic states, in the DFT code (12 atoms): 76 s on 32 vCPUs (AMD EPYC).", "RPBE relaxation of the crystal, with a search for lower electronic states, in the DFT code (12 atoms): 139 s on 32 vCPUs (Intel Xeon).", "r²SCAN phonons and phonon-limited resistivity, in the DFT code, in which at least one calculation stopped for want of memory, 2 runs: 6,125 to 12,982 s each on 32 vCPUs (AMD EPYC).", "r²SCAN phonons and phonon-limited resistivity, in the DFT code, 2 runs (12 atoms): 219 to 367 s each on one H200.", "PBEsol phonons and phonon-limited resistivity, in the DFT code, 2 runs (12 atoms): 6,507 to 11,597 s each on 32 vCPUs (AMD EPYC).", "RPBE phonons and phonon-limited resistivity, in the DFT code, 2 runs (12 atoms): 6,112 to 11,341 s each on 32 vCPUs (AMD EPYC)."]}